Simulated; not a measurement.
{"property": "local vibrational modes of a defect", "host": "bulk 2H-WS₂", "formula": "WS2", "defect": "Nb on a site of W paired with an interstitial H", "symbol": "Nb_W–H_i", "charge": "0", "space_group_of_the_host": "P6_3/mmc", "series": ["Local modes of an interstitial H paired with another defect, in bulk 2H-WS₂", "Local modes of Nb_W–H_i in bulk 2H-WS₂, by charge", "Local modes of Nb_W–H_i(0) across hosts"], "method": "Every value is calculated by DFT, and not measured, in the plane-wave PAW program VASP 6.6.1, and is in the meta-GGA r²SCAN unless it's under another method's name. The cell has 72 sites, on the measured lattice (Schutte et al., Journal of Solid State Chemistry, 1987, doi:10.1016/0022-4596(87)90057-0), with one mean-value k-point, a cutoff of 500 eV and the PAW files H_GW, Nb_sv_GW, S_GW and W_sv_GW. Each run began with a rough one in PBEsol. The form and spin that it starts from were the lowest at this charge in HSE06, in a search of many sites, shapes and spins in our DFT code, on an earlier build, in which this charge is stable for some Fermi levels. That leaves out states whose carrier spreads into the host's bands. Such a search misses a lower form in about 4% of cases. r²SCAN relaxed that start, and moved the light atom (H#1) by ±0.02 Å along three axes. The other force constants began as the perfect supercell's in r²SCAN, with guessed springs for new bonds. Those that a local mode needs were then calculated, by further moves along it, until at least 95% of it lay along calculated moves. That analysis is by our own code. To compare methods, the screened hybrid HSE06 and the GGAs PBEsol and RPBE were each set to relax the defect in that cell, and to move it there along the highest of those modes, up to three (only the highest of a degenerate set), allowing for a small change in their shape. All keep that one lattice. Each method's own would change its values. There is no dispersion term, spin–orbit coupling, temperature or zero-point expansion of the lattice.", "lab_check": "For modes of H, r²SCAN passed a check against 43 measured lines, mostly stretches, in Si, Ge, III–V and II–VI compounds and oxides. Taking the anharmonic fundamental where one is given, it was 3.3% off on average and 12% at worst, and its changes between defects in one host were 15% off, with the right sign in all 61 that were over 3%. Ten of those stretches have only a harmonic value, which was 5% too high on average. With the same anharmonic shifts, HSE06 was about 4% off (mostly too high), PBEsol 6% (mostly too low) and RPBE 3%. Over both H and heavier atoms, 45 isotope shifts were 4.6% off. Most of the measured lines were read in abstracts, reviews and tables, and no mode in a gap of the host's bands was among them.", "known_error": "In 95 defects in oxides, nitrides and other crystals with wide gaps, a cell of about twice this size changed local modes by 0.5% on average and 2.6% at most, but for one that relaxed otherwise. A 2×2×2 k-mesh changed those of about 120 defects by 0.2% on average and 3% at most. Harder PAW files at 950 eV changed 115 defects' modes by 0.5% on average and 7% at most. Moving every atom changed three defects' by at most 0.2%. A mode near a band's edge can count as local in one cell and not in another, and one can be missed if it's weakly localised, above all in a gap, or if it lies mostly on a displaced neighbour. Under 1,000 cm⁻¹ HSE06's values, which come from its forces, are now and then rough. ", "definitions": "A local mode here lies outside the perfect crystal's phonon bands (over 1% above their top, or in a gap and 2.5% clear of them), and has at least 30% of its kinetic energy on the light atoms and their neighbours. The defect's other atoms may have modes of their own, which are given apart, and only where they were calculated and lie over 2% above the bands. The point group is that of the atoms within about 3 Å of the defect, to 0.05 Å. Modes that it makes degenerate are given as one, at their mean, since the cell's shape and its k-points can split them, and can lower the point group too. Wavenumbers are harmonic unless they're called anharmonic, and are for each element's commonest isotope. Whether a mode shows in infrared absorption or Raman scattering isn't calculated. A light atom's force constants and own wavenumbers are with every other atom held, along its three principal axes, and aren't lines of a spectrum. Its quartiles are those of the wavenumbers among which its kinetic energy along that axis is shared once all atoms move. Inside the host's bands these are rough, since they rest mostly on the perfect crystal's force constants, and are no sharp lines. A small v is a vacancy.", "structure_in_r²SCAN": {"shape": "One H lies between the sites, with 2 W at 1.83 Å and 1 Nb at 1.90 Å. One Nb lies on a 6-fold site of W, with 1 H at 1.90 Å, 6 S at 2.43 to 2.47 Å and 2 W at 3.13 Å. Those two atoms are 1.90 Å apart.", "point_group": "C2v", "atoms_Å": {"H#1": "0.000 0.000 0.000", "W#2": "-1.606 0.885 0.001", "W#3": "1.606 0.886 0.001", "Nb#4": "-0.001 -1.898 0.001", "W#5": "3.175 -1.864 0.001", "W#6": "-3.176 -1.864 0.001", "S#7": "0.000 -3.729 -1.592", "S#8": "0.000 -3.728 1.593"}, "largest_force_left_eV/Å": 0.007}, "electrons_in_r²SCAN": {"net_spin_μB": 0, "least_gap_within_one_spin_at_the_k_point_eV": 1.52, "energies_of_other_net_spins_above_it_unrelaxed_eV": {"2 μB": 1.48}}, "top_of_the_host's_phonon_bands_in_r²SCAN": "449 cm⁻¹, from the force constants of a perfect cell of 120 sites. Those lack the long-range field of the longest longitudinal optical waves, which may lie higher, or in a gap. Without that field a gap among the optical bands can also close, and a mode in it then isn't listed.", "local_modes": [{"r²SCAN_wavenumber_cm⁻¹": 1618, "degeneracy": 1, "lies": "260% above the host's phonon bands", "shares_of_its_kinetic_energy": {"H#1": 0.99}, "moves_for_a_longest_of_1": {"H#1": "0.00 1.00 0.00"}, "changes_of_bonds_with_those_moves": {"H#1–W#2": -0.48, "H#1–W#3": -0.49, "H#1–Nb#4": 1.0}, "direction_of_H#1's_move": "90° from the c axis", "isotopes_in_r²SCAN": [{"change": "D in place of H at H#1", "wavenumber_cm⁻¹": 1147, "shift_cm⁻¹": -470.6, "ratio_of_H's_to_D's": 1.41}], "by_method_cm⁻¹": {"r²SCAN": 1618, "HSE06": 1636, "PBEsol": 1611, "RPBE": 1608}, "methods'_range_as_%_of_their_mean": 1.7}, {"r²SCAN_wavenumber_cm⁻¹": 1592, "degeneracy": 1, "lies": "254% above the host's phonon bands", "shares_of_its_kinetic_energy": {"H#1": 1.0}, "moves_for_a_longest_of_1": {"H#1": "1.00 0.00 0.00"}, "changes_of_bonds_with_those_moves": {"H#1–W#2": 0.88, "H#1–W#3": -0.88}, "direction_of_H#1's_move": "90° from the c axis", "isotopes_in_r²SCAN": [{"change": "D in place of H at H#1", "wavenumber_cm⁻¹": 1128, "shift_cm⁻¹": -463.4, "ratio_of_H's_to_D's": 1.411}], "by_method_cm⁻¹": {"r²SCAN": 1592, "HSE06": 1602, "PBEsol": 1582, "RPBE": 1581}, "methods'_range_as_%_of_their_mean": 1.3}, {"r²SCAN_wavenumber_cm⁻¹": 760, "degeneracy": 1, "lies": "69% above the host's phonon bands", "shares_of_its_kinetic_energy": {"H#1": 0.96}, "moves_for_a_longest_of_1": {"H#1": "0.00 0.00 -1.00"}, "direction_of_H#1's_move": "0° from the c axis", "isotopes_in_r²SCAN": [{"change": "D in place of H at H#1", "wavenumber_cm⁻¹": 551, "shift_cm⁻¹": -208.5, "ratio_of_H's_to_D's": 1.378}], "by_method_cm⁻¹": {"r²SCAN": 760, "HSE06": 741, "PBEsol": 646, "RPBE": 676}, "methods'_range_as_%_of_their_mean": 16.2}, {"r²SCAN_wavenumber_cm⁻¹": 228, "degeneracy": 1, "lies": "in the gap between the host's phonon bands, from 190 to 299 cm⁻¹", "motion": "It's mostly a motion of other atoms, with under a tenth of its kinetic energy on H#1.", "shares_of_its_kinetic_energy": {"Nb#4": 0.38, "W#2": 0.14, "W#3": 0.13, "S#7": 0.08, "S#8": 0.08}, "moves_for_a_longest_of_1": {"H#1": "0.00 -0.14 0.00", "W#2": "-0.34 0.25 0.00", "W#3": "0.34 0.24 0.00", "Nb#4": "0.01 -1.00 0.00", "W#5": "-0.06 0.03 0.00", "W#6": "0.05 0.03 0.00", "S#7": "0.00 -0.67 -0.40", "S#8": "0.00 -0.67 0.40"}, "changes_of_bonds_with_those_moves": {"H#1–W#2": 0.49, "H#1–W#3": 0.49, "H#1–Nb#4": 0.86}}, {"r²SCAN_wavenumber_cm⁻¹": 210, "degeneracy": 1, "lies": "in the gap between the host's phonon bands, from 190 to 299 cm⁻¹", "motion": "It's mostly a motion of other atoms, with under a tenth of its kinetic energy on H#1.", "shares_of_its_kinetic_energy": {"Nb#4": 0.47, "W#6": 0.07, "W#5": 0.07}, "moves_for_a_longest_of_1": {"H#1": "-0.07 0.00 0.00", "W#2": "0.10 -0.08 0.00", "W#3": "0.10 0.09 0.00", "Nb#4": "-1.00 -0.01 0.00", "W#5": "0.26 0.08 0.00", "W#6": "0.26 -0.09 0.00"}, "changes_of_bonds_with_those_moves": {"H#1–W#2": -0.18, "H#1–W#3": 0.19}}], "light_atoms_in_r²SCAN": [{"atom": "H#1", "neighbours_Å": {"W#2": 1.834, "W#3": 1.834, "Nb#4": 1.898}, "principal_axes": [{"axis": "0.00 -1.00 0.00", "force_constant_eV/Å²": 9.65, "own_wavenumber_cm⁻¹": 1614, "quartiles_cm⁻¹": [1620, 1620, 1620]}, {"axis": "-1.00 0.00 0.00", "force_constant_eV/Å²": 9.35, "own_wavenumber_cm⁻¹": 1589, "quartiles_cm⁻¹": [1590, 1590, 1590]}, {"axis": "0.00 0.00 1.00", "force_constant_eV/Å²": 2.07, "own_wavenumber_cm⁻¹": 748, "quartiles_cm⁻¹": [760, 760, 760]}], "harmonic_zero_point_energy_saved_by_D_meV": 71}], "bonds_by_method_Å": {"mean from H#1 to W#2 and W#3": {"r²SCAN": 1.834, "HSE06": 1.836, "PBEsol": 1.839, "RPBE": 1.839}}, "host_crystal": {"primitive_cell_Å": ["3.1530 0.0000 0.0000", "-1.5765 2.7306 0.0000", "0.0000 0.0000 12.3230"], "supercell_matrices": {"72 sites": [[-2, 2, 0], [-4, -2, 0], [1, 0, 1]]}}, "run_times": ["r²SCAN relaxation, force constants and local modes, in VASP, in the small cell (73 atoms): 2,534 s on 16 vCPUs (AMD EPYC).", "HSE06 relaxation and displacements, in VASP, in the small cell (73 atoms): 3,670 s on 32 vCPUs (AMD EPYC).", "PBEsol relaxation and displacements, in VASP, in the small cell (73 atoms): 566 s on 16 vCPUs (AMD EPYC).", "RPBE relaxation and displacements, in VASP, in the small cell (73 atoms): 542 s on 16 vCPUs (AMD EPYC).", "r²SCAN single point at another spin, in VASP, in the small cell (73 atoms): 368 s on 16 vCPUs (AMD EPYC)."]}